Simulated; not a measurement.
{"formula": "K2TcF6", "space_group": "P-3m1", "property": "lattice thermal conductivity", "of": {"temperature_K": 600}, "method": {"name": "the phonons' Boltzmann equation with three-phonon, four-phonon and isotope scattering but none by spins, and wave-like tunnelling between branches, on forces from r²SCAN", "program": "The DFT code, phono3py 4.13 and FourPhonon 1.3, with our own scripts for the force constants", "known_error": "In our tests near 300 K, some in PBEsol, crystals that were too anharmonic for this method or had imaginary modes came out at 0.3 to 4 times the measured value."}, "notes": ["Tc is taken as one isotope, and the defects that radioactive decay leaves in a real crystal, which lower its conductivity, are left out.", "Wavevectors q are in the reciprocal axes of the conventional cell.", "The remaining notes are on the crystal's structure and ground state.", "r²SCAN can choose the wrong magnetic order, or give one to a crystal that really has none."], "caution": "Some of these results are doubtful; see the notes after them.", "structure": {"cell": {"a": 5.792, "c": 4.582}, "sites": [["K", "2d", "1/3", "2/3", 0.2934], ["Tc", "1a", 0, 0, 0], ["F", "6i", 0.1625, 0.8375, 0.7696]], "relaxed_in": "r²SCAN", "starting_structure": "a measured one from the Crystallography Open Database"}, "values": {"conductivity_W_per_m_K": null}, "ground_state": {"method": "r²SCAN", "program": "dft", "energy_above_hull_meV_per_atom": 0, "magnetic_order": "antiferromagnetic"}, "notes_on_the_results": {"notes": ["The conductivity isn't settled, since at 600 K the calculated widths of its phonons are on average 26.1% of their frequencies, counting none as over 100%, and we trust this perturbation theory only up to 8%. Without four-phonon scattering, whose calculated rates are unsure once they are so high, the mean width would be 8.2%. The fitted force constants give no imaginary phonon.", "The solution itself came to 0.60 W/(m K), as a mean over directions. That and the figures below may be far off, and count as no values. In our tests, crystals that were too anharmonic mostly came out at 0.4 to 0.9 times their measured conductivities, but CuI at 4 times. The force constants were fitted to the forces in 52 randomly displaced supercells, with Born charges found by perturbation theory with PBEsol+U, on the crystal as relaxed in that, with a U of 3.5 eV on Tc.", "By direction, the solution came to 0.61 W/(m K) in the plane of a and b, and 0.59 along c.", "The forces are those of the antiferromagnetic state that was calculated, at 0 K. Its spins then have less symmetry than the crystal, so the fit averages the force constants over their domains, and misses the harmonic forces by 0.5%. Heat that the spins carry is left out, and so is their scattering of phonons. That scattering would lower the lattice's part, above all where the spins are disordered. In our test at 300 K, MnF₂, MnO and MnTe, and NiO and Fe₂O₃ with a U, came out at 0.7 to 1.4 times their measured conductivities, but Cr₂O₃ at 3.4 times.", "The heat capacity is 2.68 MJ/(m³ K). In displacements as large as classical thermal motion's, the cubic forces are 28% of the harmonic ones. The strongest bonds set that figure, which says little of a loosely held atom. Over all the modes, most of which carry little heat, the phonons' widths are on average 26.1% of their frequencies, and would be 8.2% without four-phonon scattering. Four-phonon collisions make 46% of the scattering of those that carry the heat.", "Half of the heat is carried by phonons below 55 cm⁻¹, and nine tenths below 561, in a spectrum that reaches 632 and whose widest gap runs from 291 to 515. Half is carried by free paths of over 1.0 nm, in modes that hold 2.1% of the heat capacity. Half is carried by phonons that are faster than 1.9 km/s, and half by those that live longer than 0.55 ps. These medians follow whichever modes still carry the heat, so more scattering can raise them.", "By frequency, in steps of 100 cm⁻¹ from zero, the shares of the heat are 71, 7, 8, 0, 0 and 11%, with 3% above 600. By branch, counted from the lowest at each wavevector, the first 6 carry 19, 29, 15, 7, 1 and 1%, and the other 21 together 29%.", "These are the 8 modes with the largest shares of the heat on this mesh of 1,053 wavevectors, each with its number of equivalent wavevectors, its frequency, speed and lifetime, and their joint share: branch 3 at q = (1/9, 0, 0), ×6, 31 cm⁻¹, 4.0 km/s, 1.9 ps, 4.3%; branch 2 at q = (1/9, 0, 0), ×6, 17 cm⁻¹, 2.3 km/s, 5.3 ps, 3.9%; branch 3 at q = (0, 1/9, 1/13), ×6, 36 cm⁻¹, 3.8 km/s, 1.7 ps, 2.7%; branch 3 at q = (0, 0, 1/13), ×2, 21 cm⁻¹, 3.6 km/s, 4.7 ps, 2.1%; branch 3 at q = (1/9, 0, 1/13), ×6, 35 cm⁻¹, 3.6 km/s, 1.5 ps, 2.1%; branch 2 at q = (0, 1/9, 1/13), ×6, 20 cm⁻¹, 2.1 km/s, 3.5 ps, 1.7%; branch 1 at q = (1/9, 0, 1/13), ×6, 20 cm⁻¹, 2.2 km/s, 3.1 ps, 1.6%; branch 2 at q = (1/9, 1/9, 1/13), ×12, 32 cm⁻¹, 2.3 km/s, 1.6 ps, 1.5%. The modes nearest Γ also stand for the longer waves that the mesh misses, so their shares, and those of the lowest frequencies, depend on the mesh. The four-phonon rates are sampled at random, so the lifetime and share of a mode that is scattered mostly that way can be far off.", "It would be 74% higher without four-phonon scattering, the same with one isotope of each element, and the same by relaxation times. Tunnelling between modes gives 58% of it, or 0.35 W/(m K), which is left out of the shares of the heat above. Our own correction for the longest sound waves, which phono3py's mesh samples poorly, gives 4% of the conductivity. In grains of 100 nm, whose walls scatter every phonon, it is 0.59 W/(m K), or 98% as much. That includes 0.35 W/(m K) of tunnelling, which was calculated again with the walls' scattering added to the modes' widths. Of the heat in those grains, tunnelling aside, half is carried below 57 cm⁻¹ and nine tenths below 563, and the lowest three branches carry 62%. Tunnelling isn't calculated again for the mean values without four-phonon scattering and with one isotope of each element, but is held at 0.35 W/(m K).", "By the fitted force constants, the lowest optical mode at Γ is 39 cm⁻¹, moving the atoms mostly perpendicular to c, with 100% of its kinetic energy on F; and the lowest mode of the waves that double the cell, at M, is 47 cm⁻¹, moving the atoms mostly along c, with 52% of its kinetic energy on F and 44% on Tc. Under 40 cm⁻¹ the fit can be off by tens of cm⁻¹, and can hide a weak instability. A mode can be low because its atoms are heavy, so these shares needn't show which atom is held most loosely.", "At 600 K its phonons are strongly damped. Heat then also shifts their frequencies, which is left out, and can change the value by a third or more.", "A separate calculation of its harmonic spectrum, by frozen waves, found no imaginary mode at its own wavevectors.", "The remaining notes are on the crystal's structure and ground state.", "Without a U, the gap in r²SCAN of a compound with moments on an open d shell can be several times too narrow."]}, "run_times": {"this_property": ["Drawing of randomly displaced supercells: 1 s on 4 vCPUs (AMD EPYC).", "r²SCAN single point, 56 runs (spin-polarised): from 12 s (54 atoms, 6 k-points) to 73 s (90 atoms, 2×2×2 k-mesh) on 16 vCPUs (AMD EPYC), summing to 27 min.", "PBEsol+U single point (18 atoms, 36 k-points, spin-polarised): 10 s on 4 vCPUs (AMD EPYC).", "PBEsol+U single point (18 atoms, 160 k-points, spin-polarised): 24 s on 16 vCPUs (AMD EPYC).", "PBEsol+U relaxation (18 atoms, 36 k-points, spin-polarised, 5 steps): 9 s on 16 vCPUs (AMD EPYC).", "PBEsol+U single point with band energies, 2 runs (18 atoms, 160 k-points, spin-polarised): 22 s (bands at 42 k-points) and 23 s (bands at 84 k-points) on 16 vCPUs (AMD EPYC).", "PBEsol+U DFPT permittivity and Born charges with their ground state (18 atoms, 36 k-points, spin-polarised): 78 s on 16 vCPUs (AMD EPYC).", "phono3py and FourPhonon, phonon Boltzmann transport with three-phonon scattering and randomly sampled four-phonon processes, after a fit of force constants to given forces (9 atoms, 1,053 three-phonon q-points): 4.0 min on 16 vCPUs (AMD EPYC).", "Together these used 9.0 vCPU-hours."]}}